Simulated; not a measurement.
{"formula": "AuAs4", "space_group": "P2_1/c", "property": "optical response and colour of a metal", "method": {"name": "r²SCAN", "program": "dft", "known_error": "In our tests on 21 metals, its reflectance near 633 nm missed the measured one by 4 percentage points in the median, but by 19 to 28 in copper, TiN and AuAl₂, and in an earlier test by 38 in VN."}, "notes": ["The spectrum is that of independent particles, without local fields or spin–orbit coupling. The free electrons' damping isn't calculated, but taken as 0.1 eV. The transitions between bands are smeared by 0.1 eV, and their lifetimes, which would smooth peaks and dips, are left out.", "A reflectance is a flat surface's at normal incidence, and the colour is that of its mirror reflection in daylight. They and ε are means over polarisations. The film is free-standing and has that mean ε, and the sunlight is AM1.5G. The sphere is far smaller than the wavelength, and a value for a range is a mean over photon energy.", "r²SCAN puts the filled d bands of Au too high, so any transitions from them begin too low, in a true metal by some tenths of an eV.", "The lowest plasmon is taken as the first energy at which ε₁ rises through zero with an ε₂ under 2, or under 5 if that zero is sharp. The strongest peak of energy loss can lie far higher. Over 8 eV ε₁ often grazes zero, so the plasmon can be many eV wide, and another zero could have counted. Its energy hasn't been tested against measurement."], "values": {"unscreened_plasma_energy_of_free_electrons_eV": 3.02, "least_unscreened_plasma_energy_over_polarisations_eV": 2.59, "polarisation_of_plasmon_and_onset": "in the direction in which the crystal conducts best", "lowest_plasmon_eV": 17.63, "interband_onset_eV": null, "reflectance_percent": {"450 nm": 44, "550 nm": 43, "633 nm": 45, "650 nm": 45}, "permittivity_at_633_nm": {"ε1": 9.3, "ε2": 17}, "interband_ε2": {"0.5 eV": 18, "0.75 eV": 17, "1 eV": 15, "1.25 eV": 14, "1.5 eV": 15, "2 eV": 16, "3 eV": 16, "5 eV": 11}, "colour_CIELAB": {"L*": 72, "a*": 1, "b*": -1, "C*": 2}, "sunlight_absorbed_by_an_opaque_piece_percent": 54, "daylight_through_a_10_nm_film_percent": 28, "width_of_hyperbolic_range_eV": 0.0, "absorption_of_a_small_sphere_in_water_um2_per_um3": {"400 to 700 nm": 11, "700 to 1350 nm": 5.2}, "mean_interband_ε2_from_800_to_2500_nm": 16}, "structure": {"cell": {"a": 5.443, "b": 5.472, "c": 7.645, "beta": 97.16}, "sites": [["Au", "2a", 0, 0, 0], ["As", "4e", 0.221, 0.2009, 0.7528], ["As", "4e", 0.3878, 0.6384, 0.0885]], "relaxed_in": "r²SCAN", "starting_structure": "a calculated one, made by putting other elements into a structure from the Materials Project or the Crystallography Open Database and relaxing it with the learned potential PET-OMat"}, "ground_state": {"method": "r²SCAN", "program": "dft", "energy_above_hull_meV_per_atom": 46, "magnetic_order": "none"}, "notes_on_the_results": {"notes": ["The free electrons' plasma energy is 3.02 eV (3.4 perpendicular to the ab plane, 3.0 along b and 2.6 along a). The plasmon is given for light polarised in the direction in which the crystal conducts best. That polarisation's ε₁ first rises through zero at 0.92 eV, but with an ε₂ of 16 that is too damped to count as a plasmon. The lowest zero that is sharp, or has little loss, is the plasmon at 17.63 eV.", "For light polarised in the direction in which the crystal conducts best, the ε₂ of the transitions between bands is already over 1 at 0.3 eV, the lowest energy that is looked at, so no onset is given. A clear window, in which it stays under 1 just above the plasmon, is looked for only where the plasmon lies under 5 eV.", "At 633 nm, depending on the polarisation, the reflectance runs from 43 to 50%, a contrast of 7 points.", "The absorption of a small sphere of it in water has no strong, clear peak between 0.5 and 5 eV, but rises to 46 μm² per μm³ by 5 eV. The sphere's plasmon needs ε₁ near −3.5 and a small ε₂.", "From 3.82 eV to 4.76 eV, ε₁ is negative for one polarisation and positive for another, and that is the widest of several such stretches. But to count as hyperbolic it has to be larger in size than ε₂ in both, and no such range is 0.05 eV wide. Within that stretch it comes nearest at 4.59 eV, where ε is −2.7 + 15i at 34° from a and 2.5 + 13i at 41° from c."]}, "run_times": {"this_property": ["r²SCAN single point with independent-particle optics (10 atoms, 280 k-points, 140-point k-mesh for the optics, 144 bands, k·p interpolation between the k-points): 35 s on 16 vCPUs (AMD EPYC)."]}}